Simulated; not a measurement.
{"formula": "Ca2IrGe2", "space_group": "P4/mbm", "property": "electric field gradients and quadrupole couplings", "method": {"name": "r²SCAN", "program": "dft", "known_error": "These runs use's own PAW data, which differ from the ground state's."}, "notes": ["The gradients are for atoms at rest. Vzz is the tensor's principal value of largest size. A coupling is the size of eQVzz/h, for the isotope's tabulated quadrupole moment Q (Stone, IAEA, INDC(NDS)-0833, 2021).", "Spin–orbit coupling is left out, which can move the gradients at and beside Ir. In our tests it moved some heavy elements' by next to nothing, and Bi's in Bi₂Se₃ by over half."], "caution": "Some of these results are doubtful; see the notes after them.", "structure": {"cell": {"a": 6.649, "c": 4.587}, "sites": [["Ca", "4g", 0.1773, 0.6773, 0], ["Ir", "2b", 0, 0, 0.5], ["Ge", "4h", 0.3645, 0.8645, 0.5]], "relaxed_in": "r²SCAN", "starting_structure": "a calculated one from the Alexandria database"}, "values": {"sites": {"Ca": {"Vzz_1e21_V_per_m2": -1.75, "asymmetry": 0.07, "isotope": "43Ca", "quadrupole_coupling_size_MHz": 1.73, "highest_NQR_line_MHz": 0.37}, "Ir": {"Vzz_1e21_V_per_m2": 30.5, "asymmetry": 0.0, "Vzz_axis": "along c", "isotope": "191Ir", "quadrupole_coupling_size_MHz": 602, "highest_NQR_line_MHz": 301}, "Ge": {"Vzz_1e21_V_per_m2": 5.29, "asymmetry": 0.66, "isotope": "73Ge", "quadrupole_coupling_size_MHz": 25.1, "highest_NQR_line_MHz": 4.03}}}, "ground_state": {"method": "r²SCAN", "program": "dft", "energy_above_hull_meV_per_atom": 55, "magnetic_order": "none"}, "notes_on_the_results": {"notes": ["By Löwdin's projections in the DFT code, Ir's d orbitals hold 8.11 electrons, and dxy + dx²−y² − (dxz + dyz)/2 − dz² is −0.27, with z along the axis of Vzz. These counts move charge from anions to cations, so they compare only between sites with like neighbours, and to about 0.03 electron. A positive imbalance makes Vzz more positive, but uneven p orbitals, which aren't counted, often outweigh it.", "The gradient at Ir is less sure than the known error says.", "At Ca and Ge, a coarser mesh of k-points may change the gradient by up to a quarter, or by 0.04 × 10²¹ V/m² where it is small.", "The remaining notes are on the crystal's structure and ground state.", "The crystal lies 55 meV per atom above another structure of this formula, one from OQMD in space group C2/m."]}, "run_times": {"this_property": ["r²SCAN single point with electric field gradients (10 atoms, 1,944 k-points): 2.0 min on 4 vCPUs (Intel Xeon).", "r²SCAN single point with electric field gradients on a coarser k-mesh as a check (10 atoms, 882 k-points): 72 s on 4 vCPUs (Intel Xeon).", "r²SCAN single point (10 atoms, 432 k-points): 32 s on 4 vCPUs (Intel Xeon).", "Together these used 15 vCPU-minutes."]}}